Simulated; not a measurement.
{"step": "Ir(CH2CHCH2)(CO)3* → Ir(CH2CCH2)(CO)3* + H*", "covered_by": "CH2CHCH2*, 5 in the cell, or 3.1 a nm²", "face": "Ir(111)", "about": "Part of a network of reactions for the thermal atomic layer deposition of Ir on itself. The slab was cut from the crystal at rev-vdW-DF2's lattice (a = 3.859 Å), and is 11.1 Å thick, with its lowest 67% of atoms held. In rev-vdW-DF2's tests of this slab with Cl, CO and an adatom, a finer k-mesh than the energies' moved an energy of adsorption by up to 0.02 eV (1.0%), a wider cell (where the site was the same) by 0.05 eV (2.3%), and more held layers by 0.06 eV (2.9%), where the percentages are of those energies' mean size.", "method": "Plane-wave PAW DFT in our DFT code. rev-vdW-DF2 made the structures and vibrations, from starts that learned potentials proposed, and r²SCAN+rVV10, optB88-vdW and RPBE are single points on those structures. optB88-vdW is close kin to rev-vdW-DF2, so their agreement shows little. RPBE has no dispersion, so it binds large fragments too weakly, to the slab and to each other. A star marks what is adsorbed. Energies are electronic, with no zero-point energy unless they say so. PET-MAD ran with D3 dispersion. The slab is Ir150, with its lowest 100 atoms held, in a cell of 1.61 nm² by 30 Å, with a dipole correction. Its k-mesh is 2×2 shifted for structures and 3×3 shifted for energies, which are extrapolated from a Gaussian smearing of 0.2 eV. Each energy had a search for lower electronic states. rev-vdW-DF2's also tested for a magnet, and the other methods have spin only where it found one. In a bond or a structure the slab's atoms are marked (s) and the layer's (l), and z is from the slab's highest atom under the layer alone. Atoms count as bonded within 1.22 times the sum of their covalent radii plus 0.1 Å, and hollows of different stacking aren't told apart. Wavenumbers are with the slab held still, so by the reduced mass the stretch of a bond to one of its atoms is too low, by up to about half where that atom is much the lighter. The layer is held still too, so the stretch of a heavy atom's bond to one of its light atoms can be several times too low. The layer's copies are spectators, and whatever the equation names is added to them. Every structure has that same count, which stay whole on the slab but are arranged anew, and its energy is taken against the layer alone, as its own search arranged it, which needn't be the lowest way. What is added can squeeze the spectators into the rest of a small cell, which can cost more than on a wide face at this coverage. Only a metal atom that is added, bare or in a complex, may bond to spectators, and not if one of its ligands is their like. Any other bond to one counts as another species, and so as another step. Whether such a layer would form, or last at a process's temperature, isn't tested here. Each reactant and product is at its lowest found, in a cell of its own with the whole layer. But Ir(CH2CHCH2)(CO)3* was sought by landing the free molecule, so a lower form may lie behind a barrier. A path may pass through such a form, and the values still count from the given one.", "the_layer_alone_in_rev-vdW-DF2": {"copies_by_their_bonds": {"C to 1 Ir (×3)": 5}}, "search": "The learned potential PET-MAD began 18 scans and 40 guesses with the bonds half made, tried tops in 80 further arrangements of the spectators, and refined the lowest. A further search put DFT's top on the clean face among the spectators. Another search began from a low pose of Ir(CH2CHCH2)(CO)3* that DFT had relaxed, and DFT also tried pulling that apart. DFT tried only the lowest few paths, and a lower one may exist. Moves between sites, of the spectators too, are taken to be faster than the step.", "known_errors": ["Against 15 barriers of small molecules on Ru, Rh, Ir and NiAl, derived from measurements (three are those of functionals that match molecular beams, one of them RPBE), the mean absolute error was 0.41 eV (46% of the mean size) in rev-vdW-DF2, 0.50 (55%) in r²SCAN+rVV10, 0.35 (39%) in optB88-vdW and 0.16 (18%) in RPBE. On average rev-vdW-DF2 put the 7 from the gas 0.56 eV (77%) too low, the 5 splittings on the surface 0.29 eV (31%) too low and the 3 recombinations 0.28 eV (22%) too high. In rev-vdW-DF2, 29 differences between them of over 0.2 eV (0.87 on average) were 58% off, and 86% had the right sign. So rev-vdW-DF2 missed our pass mark (0.2 eV and 25%, with differences under 50% off and 85% right in sign). RPBE met it. Trends between faces are barely tested. No measured case had a halogen, a precursor or a large ligand, or was on Mo or a silicide.", "In all 26 whole reactions that were checked against tabulated enthalpies (of metal halides, carbonyls and RuO₄), all four methods put the way from the gaseous precursor to the film too far uphill, by a mean 1.6 to 1.9 eV a molecule (47% to 57% of the mean size). Their spread doesn't show this error, and how it's shared among the steps is unknown.", "That check is of clean faces. Among spectators only two values were checked, water's binding among O on Ru and CO's barrier to burning among O on Rh (with 0.44 of a layer, against the measured 0.5), and the mean absolute error was 0.18 eV (20% of the mean size) in rev-vdW-DF2, 0.33 (37%) in r²SCAN+rVV10, 0.18 (21%) in optB88-vdW and 0.27 (30%) in RPBE. These are too few for a pass.", "A lower arrangement may exist. A fragment that is no step's reactant has seldom had such a start.", "Of 161 random states and tops on covered faces, a search twice as long from another seed found one lower by over 0.1 eV for 29 (18%), by 1.12 eV at most, and only a higher one for 25. It found one for 1 of the 2 that had none.", "In 14 random cases with no spin in the narrower cells, VASP's r²SCAN+rVV10 gave the saddles' heights over their two ends within 0.008 eV of this program's on average (1.0% of their mean size), and 0.04 eV at worst."], "outcome": "The top is a saddle that was converged on DFT's forces, with a negative curvature along its mode. DFT relaxations from its two sides gave the structures before and after it. Those could stop at 0.05 eV/Å, so either may be a shelf and no true minimum.", "top_above_the_reactants_eV": {"covered": {"rev-vdW-DF2": 0.47, "r²SCAN+rVV10": 0.36, "optB88-vdW": 0.5, "RPBE": 0.6, "range": "0.24 eV, 50% of their mean size (0.14 eV without RPBE)"}, "clean": {"rev-vdW-DF2": 0.44, "r²SCAN+rVV10": 0.4, "optB88-vdW": 0.51, "RPBE": 0.52}}, "top_above_the_free_molecule_eV": {"covered": {"rev-vdW-DF2": -2.6, "r²SCAN+rVV10": -3.38, "optB88-vdW": -2.33, "RPBE": 0.93, "range": "4.31 eV, 187% of their mean size (1.05 eV without RPBE)", "signs": "differ, but only by RPBE's"}, "clean": {"rev-vdW-DF2": -3.47, "r²SCAN+rVV10": -4.17, "optB88-vdW": -3.27, "RPBE": -1.27}}, "rise_of_the_top_from_the_clean_face_eV": {"rev-vdW-DF2": 0.87, "r²SCAN+rVV10": 0.78, "optB88-vdW": 0.95, "RPBE": 2.2, "range": "1.42 eV, 118% of their mean size (0.17 eV without RPBE)", "signs": "agree"}, "entrance": "PET-MAD pressed the molecule through the layer onto the slab and lifted it off in several ways, and DFT relaxed only the highest point of the lowest one or two, with the height of its centre held and springs that keep its bonds from stretching far, which can raise it. A point whose layer then moved by over 0.8 Å is passed over, so the easiest way in may be lower. It lay 4.4 Å from the slab, and at -0.09 eV against the free molecule in rev-vdW-DF2. So no clear barrier over the gas was seen, but the potential may hide one further in. The layer moved by up to 0.5 Å in that relaxation, so a point further in may lie higher.", "rates": {"about": "By transition-state theory, at kT/h over the highest in free energy of the top and the two sides, with no tunnelling, diffusion or count of equivalent paths. Where two fragments meet, a constant is per site, and is to be multiplied by both coverages. The adsorbate's atoms vibrate harmonically on a rigid slab, with imaginary modes and those under 50 cm⁻¹ raised to that, which understates the entropy of what is loosely bound. They leave out the layer's own vibrations and the entropy of its arrangements. The products apart have no energy here, so no rise to them is counted.", "°C": [200, 300, 400], "forward": {"rev-vdW-DF2_zero_point_change_to_the_top_eV": -0.15, "rev-vdW-DF2_prefactor_over_the_top_at_300_°C_per_s": "9.5e+12", "log10_rate_constant_per_s": {"rev-vdW-DF2": [9.5, 10.2, 10.6], "r²SCAN+rVV10": [10.7, 11.1, 11.5], "optB88-vdW": [9.1, 9.9, 10.4], "RPBE": [8.1, 9.0, 9.6], "range": [2.6, 2.1, 1.9], "range_without_RPBE": [1.6, 1.2, 1.1]}}, "from_the_gas": {"about": "Of an ideal gas that is trapped at every collision, and then either leaves or takes this step, on 15 sites a nm². It assumes a free way to where the path begins, which may be a ready hole in the layer, so the real chance may be orders of magnitude lower.", "collisions_per_site_and_s_at_10_Pa": [4500.0, 4100.0, 3800.0], "log10_chance_per_collision_if_the_way_in_is_free": {"rev-vdW-DF2": [0.0, 0.0, 0.0], "r²SCAN+rVV10": [0.0, 0.0, 0.0], "optB88-vdW": [0.0, 0.0, 0.0], "RPBE": [-17.1, -15.4, -14.3], "range": [17.1, 15.4, 14.3], "range_without_RPBE": [0.0, 0.0, 0.0]}}}, "in_rev-vdW-DF2": {"apart": {"Ir(CH2CHCH2)(CO)3*": "Ir to 3 Ir; C to 1 Ir (×2); C to 3 Ir"}, "along_the_path": {"before": {"eV_against_the_top_on_the_structures_mesh": -0.03, "parting_C5–H6_Å": 1.24, "bonded": "Ir to 3 Ir; C to 2 Ir; H to 1 Ir; C to 1 Ir (×3)"}, "top": {"eV_against_the_top_on_the_structures_mesh": 0.0, "parting_C5–H6_Å": 1.43, "bonded": "Ir to 3 Ir; C to 2 Ir; H to 1 Ir; C to 1 Ir (×3)"}, "after": {"eV_against_the_top_on_the_structures_mesh": -0.29, "parting_C5–H6_Å": 2.23, "bonded": "Ir to 3 Ir; C to 2 Ir; H to 1 Ir; C to 1 Ir (×3)"}}, "at_the_top": {"bonds_to_the_slab_Å": {"Ir1–Ir(s)": [2.66, 2.73, 2.88], "C5–Ir(s)": [2.16, 2.24], "H6–Ir(s)": [1.66], "C7–Ir(s)": [2.11], "C10–Ir(s)": [1.95], "C14–Ir(s)": [1.99]}, "own_bonds_Å": {"Ir1–C2": 2.15, "C2–C5": 1.48, "C5–C7": 1.49, "Ir1–C10": 2.14, "C10–O11": 1.19, "Ir1–C12": 1.87, "C12–O13": 1.16, "Ir1–C14": 2.02, "C14–O15": 1.2}, "bader_charge_e": -0.69, "bader_charges_e": {"Ir1": 0.48, "C2": -0.11, "C5": -0.17, "C7": -0.1, "C10": 0.78, "O11": -1.12, "C12": 0.95, "O13": -1.11, "C14": 0.8, "O15": -1.13}, "work_function_eV": {"the_layer_alone": 4.1, "with_it": 4.63}, "wavenumbers_cm-1": "430i 49 67 73 87 99 128 171 205 231 252 265 298 346 371 407 442 452 457 472 491 502 544 560 572 611 691 734 784 912 1008 1042 1069 1090 1187 1386 1390 1714 1741 1931 1992 2925 2948 3010 3012", "to_the_nearest_spectators_Å": ["H9–H(l) 1.88", "H4–H(l) 2.08", "O11–H(l) 2.27"], "structure_Å": "Ir1 0.00 0.00 2.16; C2 -1.15 -1.75 2.66; H3 -0.94 -2.14 3.67; H4 -2.21 -1.50 2.54; C5 -0.58 -2.59 1.58; H6 -1.62 -3.57 1.51; C7 0.63 -3.41 1.83; H8 1.38 -2.88 2.43; H9 0.38 -4.37 2.32; C10 1.50 1.51 1.89; O11 2.08 2.18 2.69; C12 0.28 0.22 3.99; O13 0.47 0.32 5.13; C14 -1.69 1.11 1.96; O15 -2.41 1.52 2.82; Ir(s) -0.15 -1.34 -0.14; Ir(s) -1.56 1.07 -0.02; Ir(s) 1.29 1.08 0.00; Ir(s) -1.53 -3.66 -0.15; Ir(s) 1.25 -3.69 -0.17; H(l) 1.95 -5.41 2.40; H(l) -3.67 -2.97 2.41; H(l) 4.09 3.13 2.24"}}, "notes": ["In RPBE the reactant lies above the free molecule at this structure, so barriers and rates from that state mean little there."], "doubts": ["Some of these results are doubtful; see the notes after them."], "notes_on_the_results": {"doubts": ["Ir(CH2CHCH2)(CO)3* has a ligand that touches its Ir only by another atom than the usual C, which is 2.77 Å away.", "Ir(CH2CHCH2)(CO)3* is 0.34 eV higher in rev-vdW-DF2 in the lowest pose found with no bond past the usual limit.", "Ir(CH2CHCH2)(CO)3* on the clean face has a ligand that touches its Ir only by another atom than the usual C, which is 2.81 Å away.", "Ir(CH2CHCH2)(CO)3* on the clean face is 0.35 eV higher in rev-vdW-DF2 in the lowest pose found with no bond past the usual limit.", "In rev-vdW-DF2 2 of 6 starts of Ir(CH2CHCH2)(CO)3* on the clean face didn't stay as they were. The lowest of those became Ir(CH2CHCH2)(CO)2* + CO*, 0.31 eV below the given state, which may be short-lived.", "On PET-MAD 58 of 112 starts of Ir(CH2CHCH2)(CO)3* on the clean face broke up, so it may split as it lands. Its state is only the lowest that stayed whole."]}, "run_times": ["a search for a fragment's layers with the learned potential PET-MAD (246 atoms): 9,008 s on 16 vCPUs (AMD EPYC).", "anneals by molecular dynamics, and relaxations with a learned potential, and not DFT (190 atoms): 120 s on one shared H100.", "relaxations with a learned potential, and not DFT (190 atoms): 2 s on one shared H100.", "rev-vdW-DF2 relaxation of a slab in our DFT code, 4 runs (190 atoms): 418 to 828 s each on 16 vCPUs (Intel Xeon).", "a run of our DFT code that needed more memory (190 atoms): 588 s on 16 vCPUs (Intel Xeon).", "rev-vdW-DF2 single point on a slab in our DFT code, with a search for lower electronic states, 2 runs (190 to 205 atoms): 1,022 to 2,259 s each on 32 vCPUs (Intel Xeon).", "a search for a fragment's poses with the learned potential PET-MAD (165 atoms): 4,742 s on 16 vCPUs (AMD EPYC).", "a search for a step's saddles with the learned potential PET-MAD, 4 runs (165 to 205 atoms): 1,084 to 5,871 s each on 16 vCPUs (AMD EPYC, Intel Xeon).", "a search for a fragment's poses among spectators with the learned potential PET-MAD (205 atoms): 3,122 s on 16 vCPUs (Intel Xeon).", "rev-vdW-DF2 search for a saddle and its ends in our DFT code, with the learned potential PET-MAD choosing the steps, 4 runs (205 atoms): 1,667 to 6,916 s each on 16 vCPUs (AMD EPYC, Intel Xeon).", "r²SCAN+rVV10 single point on a slab in our DFT code, with a search for lower electronic states (190 atoms): 710 s on 16 vCPUs (AMD EPYC).", "optB88-vdW single point on a slab in our DFT code, with a search for lower electronic states (190 atoms): 582 s on 16 vCPUs (Intel Xeon).", "RPBE single point on a slab in our DFT code, with a search for lower electronic states (190 atoms): 220 s on 16 vCPUs (AMD EPYC).", "rev-vdW-DF2 single point on a slab in our DFT code, with a search for lower electronic states (190 atoms): 373 s on 16 vCPUs (Intel Xeon).", "r²SCAN+rVV10 single point on a slab in our DFT code, with a search for lower electronic states (205 atoms): 533 s on 32 vCPUs (Intel Xeon).", "optB88-vdW single point on a slab in our DFT code, with a search for lower electronic states (205 atoms): 146 s on 32 vCPUs (AMD EPYC).", "RPBE single point on a slab in our DFT code, with a search for lower electronic states (205 atoms): 224 s on 32 vCPUs (Intel Xeon).", "rev-vdW-DF2 force constants of an adsorbate by finite differences in our DFT code, 3 runs (205 atoms): 1,563 to 2,791 s each on 16 vCPUs (AMD EPYC, Intel Xeon)."]}